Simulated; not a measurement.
{"formula": "K2LiIrF6", "space_group": "Fm-3m", "property": "Mössbauer parameters", "of": {"nucleus": "193Ir"}, "method": {"name": "r²SCAN", "program": "dft", "known_error": "In our tests its isomer shifts missed 7 measured ones by 0.12 mm/s on average, of a range of 2.5, but none was in an alloy."}, "notes": ["The parameters are for atoms at rest. They are calculated with harder PAW data than usual. Velocities are for the γ ray of 73 keV.", "The isomer shift is against Ir metal, from the density at the nucleus by a straight line that is fitted to the measured shifts of 7 sites. So few sites make the known error itself unsure, and five of them are complex ions, which we calculated in salts of our own choice.", "The values leave out spin–orbit coupling.", "The remaining notes are on the crystal's structure and ground state.", "In our tests on compounds of Rh, Ir, Pd, Pt or Au with oxygen or a halogen, the gap in r²SCAN was typically 30 to 50% narrower than HSE06's, which may itself be too wide.", "With spin–orbit coupling a gap in r²SCAN is usually too narrow, so it needn't be nearer the real one than the gap without."], "values": {"sites": {"Ir": {"isomer_shift_mm_per_s": -3.02, "quadrupole_splitting_mm_per_s": 0}}}, "structure": {"cell": {"a": 8.062}, "sites": [["K", "8c", 0.25, 0.25, 0.25], ["Li", "4a", 0, 0, 0], ["Ir", "4b", 0.5, 0.5, 0.5], ["F", "24e", 0.2503, 0, 0]], "relaxed_in": "r²SCAN", "starting_structure": "a calculated one from the Materials Project"}, "ground_state": {"method": "r²SCAN", "program": "dft", "energy_above_hull_meV_per_atom": 0, "magnetic_order": "none"}, "notes_on_the_results": {"notes": ["By Löwdin's projections, Ir's d orbitals hold 7.18 electrons. These counts move charge from anions to cations, so they compare only between sites with like neighbours, and to about 0.03 electron."]}, "run_times": {"this_property": ["r²SCAN single point with electric field gradients (10 atoms, 7×7×7 k-mesh, 800 eV cutoff): 15 s on 4 vCPUs (Intel Xeon).", "r²SCAN single point (10 atoms, 7×7×7 k-mesh): 8 s on 4 vCPUs (Intel Xeon).", "Together these used 92 vCPU-seconds."]}}